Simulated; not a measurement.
{"formula": "Ca2Ni6AlSi", "space_group": "R-3", "property": "relaxed structure and formation energy", "method": {"name": "r²SCAN", "program": "dft", "known_error": "On alloys and other crystals with few anions or none in our tests, it missed measured formation enthalpies by 0.05 eV per atom and volumes by 1.5% on average. Its competing phases and elements may have used any of our builds. Put on one zero, their energies agreed within 0.13 meV per atom in nine of ten, but about one magnetic run in fifty ended in another state."}, "notes": ["A learned potential took the relaxation's first steps, and DFT finished it. No distortion of lower symmetry was looked for, except any that an order of spins or orbitals brings, so the crystal may be unstable against one.", "The hull is built from a list of measured and predicted phases of these elements, in the same method. Most of those were relaxed by a learned potential and then loosely by DFT, which in a few left the potential's cell as it was.", "In our tests the cohesive energies of 22 transition metals missed by 0.4 eV per atom on average, and a compound carries its elements' errors in proportion.", "The states at the Fermi level are averaged over about 0.1 eV.", "The formation energy is relative to fcc Ca, ferromagnetic fcc Ni, fcc Al and diamond Si.", "Our list of phases has no other structure of this formula, so none was compared."], "structure": {"cell": {"a": 5.995, "c": 15.105}, "sites": [["Ca", "6c", 0, 0, 0.3026], ["Ni", "18f", 0.0514, 0.2517, 0.1327], ["Al", "3a", 0, 0, 0], ["Si", "3b", 0, 0, 0.5]], "relaxed_in": "r²SCAN", "before_relaxation": {"source": "a calculated one from the Alexandria database", "space_group": "R-3", "cell": {"a": 6.06, "c": 15.196}, "sites": [["Ca", "6c", 0, 0, 0.3023], ["Ni", "18f", 0.0518, 0.2528, 0.1319], ["Al", "3a", 0, 0, 0], ["Si", "3b", 0, 0, 0.5]]}}, "values": {"formation_energy_eV_per_atom": -0.312, "energy_above_hull_meV_per_atom": 99, "cohesive_energy_eV_per_atom": 4.35, "band_gap_eV": 0.0, "states_at_fermi_level_per_eV_per_atom": 0.67, "unenhanced_sommerfeld_coefficient_mJ_per_K2_per_mol_of_atoms": 1.57, "density_g_per_cm3": 5.16, "volume_Å3_per_atom": 15.67, "magnetic_order": "none", "dimensions_of_bonding": 3, "is_polar": false, "nearest_neighbours_Å": {"Ni–Si": 2.26, "Ni–Al": 2.43, "Ca–Ni": 2.91}, "neighbours": {"Ca": "9 Ni (3 at 2.91, 3 at 3.01 and 3 at 3.31 Å), 1 Si at 2.98 Å, 3 Al at 3.49 Å and 3 Ca at 3.58 Å", "Ni": "1 Si at 2.26 Å, 5 Ni (2 at 2.39, 2 at 2.43 and 1 at 2.50 Å), 1 Al at 2.43 Å and 3 Ca (1 at 2.91, 1 at 3.01 and 1 at 3.31 Å)", "Al": "6 Ni at 2.43 Å and 6 Ca at 3.49 Å", "Si": "6 Ni at 2.26 Å and 2 Ca at 2.98 Å"}, "lowest_mixture_of_other_formulas": [{"formula": "Ni3Al", "space_group": "Pm-3m", "share_of_atoms": 0.4, "formation_energy_eV_per_atom": -0.424, "structure_is_from": "the Materials Project"}, {"formula": "CaNi2Si", "space_group": "P6_3/mmc", "share_of_atoms": 0.4, "formation_energy_eV_per_atom": -0.546, "structure_is_from": "the Materials Project"}, {"formula": "CaNi", "space_group": "R-3m", "share_of_atoms": 0.2, "formation_energy_eV_per_atom": -0.114, "structure_is_from": "Alexandria"}], "energy_above_that_mixture_meV_per_atom": 99}, "notes_on_the_results": {"notes": ["No lower state came from starting with parallel or opposed spins."]}, "run_times": {"relaxation_and_ground_state": ["The learned potential PET-OMat, first guess at the structure, which DFT may not use (10 atoms): 10 s on 4 vCPUs (AMD EPYC).", "r²SCAN single point, 6 runs (10 atoms): from 11 s (6×6×6 k-mesh, light settings) to 36 s (6×6×6 k-mesh, spin-polarised, light settings) on 4 vCPUs (Intel Xeon), summing to 2.5 min.", "r²SCAN single point, 5 runs: from 12 s (10 atoms, 9×9×9 k-mesh) to 25 s (10 atoms, 6×6×6 k-mesh, spin-polarised, light settings) on 16 vCPUs, summing to 83 s.", "r²SCAN relaxation (10 atoms, 320 k-points, 6 steps): 8 s on 16 vCPUs (AMD EPYC).", "r²SCAN single point with band energies (10 atoms, 7×7×7 k-mesh, bands at 246 k-points): 17 s on 16 vCPUs (Intel Xeon).", "Together these used 39 vCPU-minutes."]}}